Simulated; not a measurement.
{"formula": "NaSb3F10", "space_group": "P6_3", "property": "band gap", "method": {"name": "HSE06, without phonons or spin–orbit coupling, but for the values that name the coupling", "program": "dft"}, "notes": ["HSE06's band edges were sought on its k-mesh, at points where the ground state's bands lie at or near their edges, and where its own levels pointed to a narrower gap. So a place that symmetry doesn't fix is usually taken from those bands, and is only rough.", "The change that spin–orbit coupling makes to the gap is from HSE06 made self-consistent with it.", "Coordinates of k are in the reciprocal axes of the conventional cell."], "values": {"band_gap_eV": 6.34, "gap_type": "indirect, but nearly direct", "valence_top_at": "near k = (0, 0, 0.22)", "conduction_bottom_at": "Γ", "least_direct_gap_eV": 6.35, "least_direct_gap_at": "near k = (0, 0, 0.16)", "band_gap_with_spin_orbit_eV": 6.28, "gap_type_with_spin_orbit": "direct, or nearly so", "least_direct_gap_with_spin_orbit_eV": 6.28}, "measured": ["The measured optical gap is 5 eV, at an unstated temperature, taken here to be of the form with space group P6_3 (quoted by Feng et al., Journal of Materials Chemistry C, 2014).", "A measured optical gap includes the effect of vibrations, which usually narrow it, by as much as 1 eV in the widest gaps. The exciton's binding lowers it too, and only some calculations include that. It can lie above a calculated one where the gap is indirect or forbidden, or where it is read from a Tauc plot, which depends on the kind of transition that is assumed.", "Measured: band gap 5.0 eV.", "Measured: optical gap 5.0 eV (at an unstated temperature)."], "structure": {"cell": {"a": 8.226, "c": 7.634}, "sites": [["Na", "2b", "1/3", "2/3", 0], ["Sb", "6c", 0.1193, 0.3398, 0.4137], ["F", "2b", "1/3", "2/3", 0.4231], ["F", "6c", 0.0367, 0.5426, 0.8816], ["F", "6c", 0.1107, 0.8861, 0.8241], ["F", "6c", 0.1922, 0.3951, 0.1691]], "relaxed_in": "r²SCAN", "starting_structure": "a measured one from the Crystallography Open Database"}, "ground_state": {"method": "r²SCAN", "program": "dft", "energy_above_hull_meV_per_atom": 0, "band_gap_eV": 5.5, "band_gap_with_spin_orbit_eV": 5.43, "magnetic_order": "none"}, "notes_on_the_results": {"notes": ["At their nearest, the two edges' k-points lie 0.18 Å⁻¹ apart."], "on_the_method": {"known_error": "In our tests on 19 halides to which it gave over 6 eV, HSE06 was 2 eV narrower than the measured gap on average."}}, "run_times": {"this_property": ["HSE06 single point with band energies, 2 runs (28 atoms): 39 s (12 k-points, bands at 3 k-points) and 46 s (3×3×3 k-mesh, bands at 7 k-points) on 16 vCPUs (AMD EPYC).", "HSE06+SOC single point with band energies (28 atoms, 12 k-points, bands at 3 k-points): 3.1 min on 32 vCPUs (AMD EPYC).", "Together these used 2.0 vCPU-hours."]}}